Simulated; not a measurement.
{"fragment": "CH3CH", "formula": "C2H4", "face": "θ-CuAl₂(101)", "about": "Part of a network of reactions for the thermal atomic layer deposition of CuAl2 on itself. The slab was cut from the crystal at rev-vdW-DF2's lattice (a = 6.044, c = 4.870 Å), and is 6.3 Å thick, with its lowest 42% of atoms held and Al and Cu outermost. In rev-vdW-DF2 its surface energy is 20% above that of the lowest face that was tried, (001), at chemical potentials midway between those of the film's equilibria with its two neighbouring solids. In rev-vdW-DF2's tests of this slab with Cl, CO and an adatom, a finer k-mesh than the energies' moved an energy of adsorption by up to 0.03 eV (2.5%), a wider cell (where the site was the same) by 0.01 eV (1.1%), and more held layers by 0.11 eV (10.4%), where the percentages are of those energies' mean size. By rev-vdW-DF2's static energies this ending would take up more Al even at the film's Al-poor limit, so a lone fragment here binds to a face that would probably be partly covered. The film is taken to be this form of the crystal, though it may grow in another, or be amorphous.", "method": "Plane-wave PAW DFT. rev-vdW-DF2 made the structures and vibrations, from starts that learned potentials proposed, and r²SCAN+rVV10, optB88-vdW and RPBE are single points on those structures. optB88-vdW is close kin to rev-vdW-DF2, so their agreement shows little, and RPBE has no dispersion, so it binds large fragments too weakly. A star marks what is adsorbed. Each fragment is alone in its cell on a clean face, where a film that grows is crowded and rough. Energies are electronic, with no zero-point energy unless they say so. The slab is Al48Cu24, with its lowest 30 atoms held, in a cell of 1.41 nm² by 22.5 Å, with a dipole correction. Its k-mesh is 2×2 shifted for structures and 3×3 shifted for energies, which are extrapolated from a Gaussian smearing of 0.2 eV. Each energy had a search for lower electronic states. rev-vdW-DF2's also tested for a magnet, and the other methods have spin only where it found one. Free molecules and solids were relaxed in rev-vdW-DF2 too, in cells and meshes of their own, and each method has one cutoff for them and the slab. Atoms count as bonded within 1.22 times the sum of their covalent radii plus 0.1 Å, and hollows of different stacking aren't told apart. Wavenumbers are with the slab held still, so by the reduced mass the stretch of a bond to one of its atoms is too low, by up to about half where that atom is much the lighter.", "search": "The learned potential PET-MAD relaxed 40 starts, which were made by docking it at random sites. It then tried 16 changes to the lowest. Another learned potential relaxed 96 more starts. DFT relaxed 5 of the proposed structures.", "known_errors": ["Against 9 binding energies of H, O and small molecules on Ru, Rh and Ir, derived from measurements, the mean absolute error was 0.33 eV (29% of the mean size) in rev-vdW-DF2, 0.49 (43%) in r²SCAN+rVV10, 0.33 (29%) in optB88-vdW and 0.29 (25%) in RPBE. In rev-vdW-DF2, all of them were too strong. RPBE's error is mostly that of NH₃ and two alkanes, which it binds too weakly or not at all. In rev-vdW-DF2, 7 differences between them of over 0.2 eV (0.61 on average) were 25% off, and 100% had the right sign. So rev-vdW-DF2 missed our pass mark (0.2 eV and 25%, with differences under 50% off and 85% right in sign). Trends between faces are barely tested. No measured case had a halogen, a precursor or a large ligand, or was on Mo or a compound.", "A random 75 early fragments were searched again, about three times as hard and from another seed. In rev-vdW-DF2 that found a state over 0.1 eV lower (3% of a mean formation energy) in 6 of them, by at most 0.8 eV. The larger ones among them had had about 50 to 65 starts on PET-MAD, where later ones have 112."], "formation_energy_eV": {"reaction": "2 CH4(g) → CH3CH* + 2 H2(g)", "rev-vdW-DF2": 1.75, "r²SCAN+rVV10": 1.84, "optB88-vdW": 1.72, "RPBE": 2.37, "range": "0.65 eV, 34% of their mean size (0.12 eV without RPBE)", "signs": "agree"}, "in_rev-vdW-DF2": {"bonded": "C to 2 Al and 1 Cu", "bonds_to_the_slab_Å": {"C1–Al(s)": [2.04, 2.23], "C1–Cu(s)": [2.08]}, "own_bonds_Å": {"C1–H2": 1.12, "C1–C3": 1.53, "C3–H4": 1.1, "C3–H5": 1.1, "C3–H6": 1.1}, "bader_charge_e": -1.16, "bader_charges_e": {"C1": -1.18, "H2": -0.02, "C3": 0.04, "H4": -0.0, "H5": -0.0, "H6": -0.0}, "work_function_eV": {"clean": 4.6, "with_it": 4.44}, "d_band_centre_of_the_bonded_atoms_when_clean_eV": -3.3, "largest_move_of_a_slab_atom_Å": 0.28, "wavenumbers_cm-1": "87 131 134 258 371 389 690 927 997 1014 1200 1355 1429 1435 2748 2909 2962 3000", "poses_and_their_eV_above_it_on_the_structures_mesh": [["C to 2 Al and 1 Cu", 0.0], ["C to 1 Al and 1 Cu", 0.06], ["C to 2 Al and 1 Cu", 0.1], ["C to 1 Al and 1 Cu", 0.12], ["C to 2 Al and 1 Cu", 0.15]], "structure_Å": "C1 0.00 0.00 1.03; H2 0.35 1.06 0.93; C3 0.08 -0.42 2.50; H4 -0.41 0.31 3.16; H5 1.13 -0.52 2.83; H6 -0.40 -1.40 2.66; Al(s) 1.67 0.02 -0.45; Cu(s) -0.20 -1.61 -0.28; Al(s) -1.66 0.53 -0.02"}, "run_times": ["a search for a fragment's poses with the learned potential PET-MAD (78 atoms): 161 s on 16 vCPUs (AMD EPYC).", "relaxations with a learned potential, and not DFT (78 atoms): 15 s on one shared H100.", "rev-vdW-DF2 relaxation of a slab, 6 runs (72 to 78 atoms): 53 to 380 s each on 16 vCPUs (AMD EPYC, Intel Xeon).", "rev-vdW-DF2 single point on a slab, with a search for lower electronic states, 4 runs (72 to 78 atoms): 18 to 276 s each on 16 vCPUs (AMD EPYC, Intel Xeon).", "r²SCAN+rVV10 single point on a slab, with a search for lower electronic states, 2 runs (72 to 78 atoms): 152 to 317 s each on 16 vCPUs (Intel Xeon).", "optB88-vdW single point on a slab, with a search for lower electronic states, 2 runs (72 to 78 atoms): 28 to 39 s each on 16 vCPUs (AMD EPYC).", "RPBE single point on a slab, with a search for lower electronic states, 2 runs (72 to 78 atoms): 21 to 108 s each on 16 vCPUs (AMD EPYC, Intel Xeon).", "rev-vdW-DF2 force constants of an adsorbate by finite differences in the DFT code (78 atoms): 364 s on 16 vCPUs (AMD EPYC)."]}